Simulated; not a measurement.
{"formula": "MgCo2(PO4)2", "space_group": "C2/c", "property": "orbital make-up of the electronic states", "method": {"name": "r²SCAN+U (U = 2.3 eV on Co), with Löwdin's projections of the states", "program": "our DFT code", "known_error": "In our tests on eleven compounds of Cr to Ni, VASP's U, which acts on other orbitals than our DFT code's, gave the d states 1 to 9 points more of the valence edge, in one made the lowest empty state another band's, and moved the d states' centre up by up to 0.4 eV and the anion's p down by up to 0.6 in the five where those were compared, while another choice of orbitals often changes a share by 10 to 60% of itself."}, "notes": ["Our DFT code projects the states on free atoms' orbitals, made orthogonal by Löwdin's method, and our own script averages over energy, so counts and shares are approximate.", "A shell's centre is the mean energy of the middle 80% of its filled states, over all its element's atoms, and its marks are the means around their 10% and 90% points. Its count includes its share of the bonds, so a formally empty shell has one too.", "What a shell has below the lowest energy that is counted, as in the 2s bands of N, O and F, is left out, so its count can be short.", "Energies are from the valence-band top, and states are counted down to −12 eV. A shell may have gaps between its marks, so its centre is a mean and needn't be a level. Weight in a distant band can pull a mark far out, and the centre too.", "The U lowers the filled states of the shell that it acts on and raises the empty ones, so these figures depend on its size.", "The shares of the highest filled and the lowest empty state are means over any states that are degenerate with them. Those within 0.3 eV can differ, since a flatter band nearby can outweigh that state.", "The rest of the states lies in shells that aren't named, such as most elements' outer s, or in no orbital, as between the atoms. Most metals' empty p shells aren't projected on, so their neighbours' counts and shares take in part of that weight.", "The remaining notes are on the crystal's structure and ground state.", "In our tests on oxides, the gap in r²SCAN with a U missed measured ones by 0.5 eV on average, and was about as often too wide as too narrow.", "r²SCAN+U can choose the wrong magnetic order, or give one to a crystal that really has none."], "caution": "The crystal's structure or ground state is in some doubt; see the notes after the results.", "structure": {"cell": {"a": 16.359, "b": 5.122, "c": 16.056, "beta": 119.5}, "sites": [["Mg", "8f", 0.2191, 0.0384, 0.1211], ["Co", "4a", 0, 0, 0], ["Co", "4e", 0, 0.727, 0.25], ["Co", "8f", 0.1219, 0.4489, 0.9684], ["P", "8f", 0.1037, 0.4777, 0.6454], ["P", "8f", 0.1606, 0.0505, 0.3873], ["O", "8f", 0.0097, 0.4681, 0.6476], ["O", "8f", 0.0922, 0.2878, 0.0778], ["O", "8f", 0.0952, 0.0094, 0.783], ["O", "8f", 0.1098, 0.2327, 0.5908], ["O", "8f", 0.1196, 0.0379, 0.9525], ["O", "8f", 0.1835, 0.3457, 0.4048], ["O", "8f", 0.1895, 0.4964, 0.2409], ["O", "8f", 0.2485, 0.3935, 0.082]], "relaxed_in": "r²SCAN+U (U = 2.3 eV on Co)", "starting_structure": "a calculated one from the Materials Project"}, "values": {"filled_shells": {"Co 3d": {"electrons_per_atom": 7.2, "centre_eV": -2.91, "lower_mark_eV": -5.7, "upper_mark_eV": -0.8}, "P 3p": {"electrons_per_atom": 1.0, "centre_eV": -5.98, "lower_mark_eV": -7.3, "upper_mark_eV": -3.0}, "O 2p": {"electrons_per_atom": 5.1, "centre_eV": -3.82, "lower_mark_eV": -7.3, "upper_mark_eV": -1.3}}, "shares_within_0.3_eV_of_the_valence_band_top_percent": {"Co 3d": 59, "O 2p": 39, "P 3p": 1, "the rest": 1}, "shares_within_0.3_eV_of_the_conduction_band_bottom_percent": {"Co 3d": 95, "O 2p": 3, "the rest": 2}, "shares_of_the_highest_filled_state_percent": {"Co 3d": 57, "O 2p": 41, "the rest": 1}, "shares_of_the_lowest_empty_state_percent": {"Co 3d": 96, "O 2p": 2, "the rest": 2}, "other_spins_edge_below_the_valence_band_top_eV": 0.25, "other_spins_edge_above_the_conduction_band_bottom_eV": 1.02, "top_and_bottom_have_opposite_spins": true}, "ground_state": {"method": "r²SCAN+U", "program": "our DFT code", "energy_above_hull_meV_per_atom": 50, "magnetic_order": "ferrimagnetic", "kind_of_order_is_decided_in_this_method": false}, "notes_on_the_results": {"notes": ["The remaining notes are on the crystal's structure and ground state.", "The crystal lies 50 meV per atom above another structure of this formula, one from the Materials Project in space group P2_1/c.", "The magnetic order is undecided, since the lowest states are too close to rank with confidence.", "The gap depends on the order: in r²SCAN+U and on the same k-points, another state, with opposed spins and no net moment, has a gap that is 0.11 eV wider.", "The electrons with a U may settle in several states, and this is the lowest that a search found in this cell."]}, "run_times": {"this_property": ["Our DFT code, r²SCAN+U single point with density of states (52 atoms, 5×5×5 k-mesh, 12×12×12 k-mesh for the density of states, spin-polarised): 12 min on 16 vCPUs (AMD EPYC)."]}}